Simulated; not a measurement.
{"material": "amorphous SiO₂/largely crystalline HfO₂ with an oxide layer of 75% P and 25% Al", "family": "dipole layers between amorphous silica and largely crystalline hafnia", "design": {"dopant": "P", "codopant": "Al", "share": 25}, "added_cations_1e14_per_cm2": {"Al": 1.81, "P": 5.44}, "method": "Learned potentials made this structure. NEP89 quenched the two films, and PET-MAD relaxed them, and then, with every mass set to 25 u, melted the middle of the stack at 5000 K, held it at 3200 K for 4.5 ps, cooled it to 1400 K in 9 ps and then to 100 K, and relaxed it. r²SCAN at 500 eV (PAW, Γ point, dipole correction) then relaxed it for up to 12 steps, towards 0.12 eV/Å. Atoms tagged 0 stayed where the potentials put them, and those tagged 2 moved as one body. The undoped stacks' and crystalline oxides' values were calculated beforehand in the DFT code, with the same PAW files. A threshold shift is the vacuum step of a blank, which is the same stack with a layer of HfO₂, less this stack's. In trials with P alone, no chain of bonds joined the silica to the hafnia in 3 of 16 cells. The shift of such a cell is that of two separate faces with the oxide between them, and not of a bonded gate stack.", "check_against_measurements": "This method missed its check: for six elements, differences between mean shifts were 0.32 V off, where 0.25 was allowed and predicting no change gives 0.44. That supports a large change's direction, and not its size. The other quantities are unchecked. Measured with Al alone, in other stacks: +40 mV for each 10¹⁴/cm² (Suarez-Segovia et al., IEEE Electron Device Letters), and +0.12 V for 0.56 nm of its oxide (Zheng et al., IEEE Transactions on Electron Devices, 2022). No measured shift was compared for P.", "limits": "There is no silicon channel, gate metal or fixed charge, and the layer was put at the interface by hand. The potentials have no explicit long-range electrostatics. PET-MAD's energies favour large dipoles more than r²SCAN's do, so it probably exaggerates differences between layers. The slab's free faces can set its gap. The melt's height is fixed by an assumed volume for each oxide, which the added thickness mostly repeats.", "note": "This is one small glass. Its step scatters from glass to glass by 0.6 to 1.2 V, depending on the layer, so only the mean of many is a prediction. A state's shares are as the DFT code divides it among the atoms, and another division would give other shares.", "zero_of_the_shifts": "The blank only adds HfO₂ to HfO₂, which should shift nothing, yet its vacuum step lies 0.26 ± 0.05 V from that of the stack with no layer, for an unknown cause. So the zero of these shifts is unsure by about that much, and those from the blank were mostly more negative than the measured ones.", "threshold_shift_of_all_cells_V": {"mean": -0.291, "standard_error": 0.093, "cells": 126, "mean_from_the_stack_with_no_layer": -0.027}, "r2SCAN": {"vacuum_step_hafnia_less_silica_eV": -1.727, "slab_gap_eV": 3.534, "highest_filled_state_shares": {"Si": 0.0, "O": 0.95, "Hf": 0.04, "P": 0.0, "Al": 0.01}, "lowest_empty_state_shares": {"Si": 0.0, "O": 0.39, "Hf": 0.61, "P": 0.0, "Al": 0.0}, "threshold_shift_V": -0.105, "largest_force_left_eV_per_angstrom": 0.097, "dopants": {"Al": {"effective_coordination_number": 4.26, "oxygen_bond_angstrom": 1.813, "share_of_its_oxygens_on_Si": 0.0, "share_of_its_oxygens_on_Hf": 0.56}, "P": {"effective_coordination_number": 3.83, "oxygen_bond_angstrom": 1.54, "share_of_its_oxygens_on_Si": 0.09, "share_of_its_oxygens_on_Hf": 0.64}}, "Si_O_Si_bridges": 47, "oxygens_on_one_Si": 2, "O_O_bonds": 0}, "structure_from_the_learned_potentials": {"cell_angstrom": [10.5, 10.5, 30.0], "elements": "Si O O O O Si O Si O O O O O O O O Si O O O O Si Si O Si Si Si Si O O O O O O O O O Si O O O Si Si O O O Si O Si Si Si Si O O Si O O O O O O O Si Si O O Si Si O Si O O Hf O O O Hf O O Hf O Hf Hf Hf O O O Hf Hf Hf O O O O O O O O O O O Hf O Hf Hf O O O Hf Hf O Hf O Hf O O O O O Hf Hf O O O O O Hf O O O O Hf Hf O Hf O O O O O O O Hf Hf P O O O Al O P O O O P O P O Al P O O O O O O O P O O", "tags": "11111001100110100000000001110111011111111100100110011011011010110000000121211111112121121212121212212222112111111121222221222111221221112222122211111111111111111111111111", "positions_angstrom": [[1.788, 9.456, 11.323], [5.989, 3.832, 11.171], [8.724, 9.957, 13.054], [2.367, 7.93, 11.13], [4.114, 0.334, 10.227], [8.188, 0.898, 6.817], [1.486, 5.811, 5.168], [3.705, 1.094, 11.582], [0.256, 6.3, 11.505], [5.612, 6.841, 7.165], [10.018, 4.666, 8.427], [8.162, 3.306, 9.758], [9.651, 4.783, 13.329], [2.063, 1.444, 7.788], [8.741, 9.046, 10.464], [3.98, 1.221, 5.839], [5.26, 0.381, 6.41], [0.76, 6.857, 7.483], [5.217, 0.581, 8.011], [10.128, 4.132, 5.921], [8.543, 2.496, 7.144], [6.962, 6.324, 7.963], [1.515, 7.2, 6.077], [6.756, 0.891, 6.005], [4.861, 9.972, 9.119], [1.799, 6.398, 11.065], [9.338, 2.383, 10.419], [8.665, 1.049, 13.051], [9.312, 0.175, 5.843], [2.894, 2.519, 11.399], [8.181, 5.429, 11.282], [2.692, 5.322, 11.859], [3.102, 7.544, 6.291], [0.367, 9.212, 12.021], [5.093, 1.574, 12.322], [3.243, 0.994, 19.036], [6.25, 9.405, 9.754], [10.456, 3.409, 12.972], [1.557, 10.286, 9.944], [10.26, 1.591, 9.329], [6.542, 5.453, 9.264], [5.501, 3.154, 12.544], [1.259, 4.335, 5.882], [4.125, 8.691, 8.426], [1.814, 5.822, 9.574], [7.865, 5.227, 7.098], [2.407, 1.551, 6.158], [8.903, 7.457, 12.688], [9.356, 5.968, 12.244], [0.943, 5.465, 8.304], [9.067, 4.085, 7.176], [7.743, 9.156, 9.171], [5.595, 2.305, 15.375], [0.387, 9.993, 7.707], [9.286, 8.877, 11.998], [9.842, 2.035, 13.594], [1.448, 0.438, 5.462], [8.486, 1.45, 11.474], [4.2, 3.825, 13.217], [7.754, 7.709, 8.396], [10.354, 3.259, 11.337], [8.077, 10.421, 8.162], [7.229, 4.506, 10.376], [2.787, 3.817, 12.432], [0.643, 8.482, 5.525], [5.111, 9.277, 6.086], [0.287, 9.986, 6.084], [4.492, 8.036, 6.969], [2.027, 2.975, 5.424], [0.948, 0.635, 8.708], [1.867, 4.512, 7.385], [1.508, 3.542, 13.381], [8.382, 9.668, 23.293], [8.153, 6.616, 18.172], [4.502, 9.661, 24.78], [6.216, 1.877, 20.213], [10.272, 1.347, 20.859], [3.836, 7.166, 18.299], [8.722, 2.642, 21.259], [1.02, 7.711, 20.978], [7.805, 8.635, 15.836], [4.185, 8.01, 20.128], [0.548, 0.907, 24.39], [10.368, 9.614, 18.799], [7.267, 0.919, 23.01], [8.366, 6.005, 21.158], [6.682, 5.023, 16.776], [5.799, 0.914, 24.404], [8.608, 4.754, 16.941], [3.14, 6.152, 23.299], [3.276, 9.623, 21.233], [1.693, 9.654, 24.818], [7.782, 3.641, 19.081], [4.502, 6.156, 24.781], [3.074, 6.403, 21.065], [1.694, 6.152, 24.818], [0.319, 3.79, 16.635], [6.947, 6.168, 24.832], [1.697, 2.653, 24.817], [0.516, 9.986, 20.749], [4.552, 4.412, 22.816], [0.55, 7.905, 24.395], [4.548, 0.909, 22.818], [0.549, 4.405, 24.394], [7.908, 7.526, 19.931], [5.356, 9.818, 19.842], [4.505, 2.664, 24.773], [10.092, 4.822, 18.634], [7.224, 10.489, 19.241], [5.315, 5.7, 17.93], [0.684, 5.69, 20.917], [4.273, 0.841, 20.696], [8.391, 9.093, 18.331], [9.475, 4.419, 20.594], [9.795, 0.919, 22.806], [3.297, 2.672, 21.182], [9.799, 7.913, 22.811], [4.552, 7.904, 22.821], [9.752, 9.668, 24.764], [5.798, 4.414, 24.406], [8.385, 6.168, 23.299], [1.91, 8.327, 19.288], [7.27, 7.916, 23.014], [6.948, 2.666, 24.826], [6.944, 9.666, 24.823], [7.824, 9.468, 20.845], [2.308, 4.375, 20.626], [5.908, 7.082, 19.789], [2.021, 0.904, 23.002], [9.753, 6.162, 24.772], [0.683, 3.105, 20.703], [8.383, 2.669, 23.295], [3.138, 9.655, 23.301], [9.171, 0.835, 19.262], [2.181, 7.848, 17.26], [9.944, 7.832, 19.864], [9.796, 4.416, 22.81], [2.025, 7.903, 23.009], [7.27, 4.421, 23.015], [2.021, 4.404, 23.004], [2.012, 4.117, 18.679], [9.755, 2.664, 24.766], [5.801, 7.912, 24.408], [3.138, 2.656, 23.296], [2.581, 0.679, 17.676], [5.091, 6.872, 13.891], [1.407, 5.999, 17.264], [2.956, 9.789, 17.162], [4.562, 2.822, 16.72], [9.269, 6.224, 15.94], [4.709, 7.716, 15.005], [2.741, 10.434, 12.251], [1.066, 0.663, 17.95], [8.069, 3.081, 15.713], [6.342, 3.098, 19.203], [7.456, 1.214, 14.165], [6.389, 8.976, 16.208], [5.407, 9.225, 14.968], [8.977, 7.671, 16.882], [6.985, 2.552, 14.826], [6.205, 9.991, 17.293], [3.132, 1.755, 16.731], [4.138, 4.467, 17.02], [0.147, 8.447, 17.121], [6.775, 3.442, 13.546], [5.612, 7.539, 16.432], [5.878, 2.384, 17.913], [0.901, 4.634, 17.724], [5.401, 4.268, 19.516], [3.268, 7.744, 15.473]]}, "structure_after_r2SCAN": {"cell_angstrom": [10.5, 10.5, 30.0], "elements": "Si O O O O Si O Si O O O O O O O O Si O O O O Si Si O Si Si Si Si O O O O O O O O O Si O O O Si Si O O O Si O Si Si Si Si O O Si O O O O O O O Si Si O O Si Si O Si O O Hf O O O Hf O O Hf O Hf Hf Hf O O O Hf Hf Hf O O O O O O O O O O O Hf O Hf Hf O O O Hf Hf O Hf O Hf O O O O O Hf Hf O O O O O Hf O O O O Hf Hf O Hf O O O O O O O Hf Hf P O O O Al O P O O O P O P O Al P O O O O O O O P O O", "tags": "11111001100110100000000001110111011111111100100110011011011010110000000121211111112121121212121212212222112111111121222221222111221221112222122211111111111111111111111111", "positions_angstrom": [[1.754, 9.452, 11.326], [5.955, 3.829, 11.194], [8.671, 9.967, 13.063], [2.308, 7.917, 11.145], [4.111, 0.338, 10.227], [8.188, 0.898, 6.817], [1.486, 5.811, 5.168], [3.672, 1.088, 11.577], [0.163, 6.313, 11.404], [5.612, 6.841, 7.165], [10.018, 4.666, 8.427], [8.142, 3.316, 9.765], [9.658, 4.817, 13.331], [2.063, 1.444, 7.788], [8.725, 9.051, 10.468], [3.98, 1.221, 5.839], [5.26, 0.381, 6.41], [0.76, 6.857, 7.483], [5.217, 0.581, 8.011], [10.128, 4.132, 5.921], [8.543, 2.496, 7.144], [6.962, 6.324, 7.963], [1.515, 7.2, 6.077], [6.756, 0.891, 6.005], [4.861, 9.972, 9.119], [1.732, 6.39, 11.056], [9.31, 2.376, 10.42], [8.571, 1.056, 13.052], [9.312, 0.175, 5.843], [2.839, 2.505, 11.396], [8.112, 5.417, 11.33], [2.55, 5.297, 11.903], [3.102, 7.544, 6.291], [0.329, 9.251, 12.031], [5.039, 1.584, 12.342], [3.182, 0.81, 19.17], [6.247, 9.405, 9.751], [10.396, 3.403, 12.99], [1.552, 10.278, 9.939], [10.252, 1.59, 9.336], [6.538, 5.453, 9.264], [5.43, 3.167, 12.562], [1.259, 4.335, 5.882], [4.125, 8.691, 8.426], [1.825, 5.814, 9.568], [7.865, 5.227, 7.098], [2.407, 1.551, 6.158], [8.884, 7.47, 12.701], [9.315, 5.98, 12.236], [0.943, 5.465, 8.304], [9.067, 4.085, 7.176], [7.738, 9.157, 9.17], [5.5, 2.25, 15.461], [0.387, 9.993, 7.707], [9.254, 8.893, 12.009], [9.723, 2.06, 13.617], [1.448, 0.438, 5.462], [8.439, 1.448, 11.468], [4.121, 3.831, 13.22], [7.754, 7.709, 8.396], [10.313, 3.247, 11.357], [8.077, 10.421, 8.162], [7.192, 4.5, 10.39], [2.705, 3.787, 12.446], [0.643, 8.482, 5.525], [5.111, 9.277, 6.086], [0.287, 9.986, 6.084], [4.492, 8.036, 6.969], [2.027, 2.975, 5.424], [0.948, 0.635, 8.708], [1.867, 4.512, 7.385], [1.45, 3.463, 13.413], [8.229, 9.468, 23.459], [7.97, 6.454, 18.342], [4.348, 9.461, 24.945], [6.107, 1.687, 20.334], [10.122, 1.158, 21.03], [3.739, 7.018, 18.462], [8.577, 2.455, 21.423], [0.888, 7.522, 21.128], [7.716, 8.51, 15.991], [4.074, 7.825, 20.309], [0.394, 0.707, 24.556], [10.262, 9.436, 18.958], [7.114, 0.719, 23.176], [8.227, 5.802, 21.32], [6.557, 4.827, 16.921], [5.646, 0.714, 24.569], [8.483, 4.592, 17.092], [2.986, 5.952, 23.465], [3.141, 9.438, 21.393], [1.539, 9.454, 24.983], [7.69, 3.436, 19.203], [4.348, 5.956, 24.947], [2.936, 6.211, 21.222], [1.54, 5.952, 24.984], [0.196, 3.617, 16.81], [6.793, 5.968, 24.997], [1.543, 2.453, 24.983], [0.38, 9.798, 20.919], [4.398, 4.212, 22.982], [0.396, 7.705, 24.56], [4.394, 0.709, 22.984], [0.395, 4.205, 24.559], [7.781, 7.343, 20.12], [5.252, 9.623, 20.029], [4.351, 2.464, 24.938], [9.973, 4.696, 18.799], [7.106, 10.308, 19.396], [5.225, 5.539, 18.096], [0.548, 5.496, 21.099], [4.148, 0.651, 20.857], [8.276, 8.907, 18.502], [9.342, 4.233, 20.751], [9.641, 0.719, 22.972], [3.152, 2.467, 21.348], [9.646, 7.713, 22.976], [4.398, 7.704, 22.987], [9.598, 9.468, 24.93], [5.645, 4.214, 24.571], [8.231, 5.968, 23.465], [1.773, 8.144, 19.438], [7.116, 7.716, 23.179], [6.794, 2.466, 24.991], [6.791, 9.466, 24.988], [7.707, 9.285, 21.018], [2.168, 4.182, 20.796], [5.78, 6.878, 19.998], [1.867, 0.704, 23.168], [9.6, 5.962, 24.938], [0.546, 2.908, 20.86], [8.229, 2.469, 23.46], [2.984, 9.455, 23.466], [9.049, 0.647, 19.427], [2.08, 7.673, 17.414], [9.82, 7.636, 20.015], [9.643, 4.216, 22.976], [1.872, 7.703, 23.175], [7.116, 4.221, 23.181], [1.868, 4.204, 23.17], [1.876, 3.953, 18.852], [9.602, 2.464, 24.932], [5.647, 7.712, 24.574], [2.984, 2.456, 23.461], [2.484, 0.519, 17.821], [5.029, 6.713, 14.049], [1.304, 5.825, 17.412], [2.825, 9.625, 17.298], [4.47, 2.679, 16.853], [9.13, 6.078, 16.125], [4.628, 7.545, 15.163], [2.721, 10.42, 12.244], [0.974, 0.508, 18.137], [7.977, 2.998, 15.756], [6.242, 2.909, 19.325], [7.337, 1.2, 14.146], [6.296, 8.825, 16.362], [5.31, 9.064, 15.128], [8.84, 7.524, 17.077], [6.872, 2.51, 14.869], [6.097, 9.829, 17.456], [3.037, 1.599, 16.881], [4.026, 4.314, 17.213], [0.032, 8.264, 17.296], [6.657, 3.447, 13.626], [5.543, 7.378, 16.589], [5.775, 2.21, 18.034], [0.773, 4.477, 17.887], [5.323, 4.084, 19.668], [3.193, 7.556, 15.64]]}, "run_times": ["melt and quench of 2 cells with the learned potential PET-MAD, 64 runs (170 atoms): 2,314 to 6,516 s each on 4 vCPUs (AMD EPYC, Intel Xeon).", "r²SCAN relaxation, 128 runs (170 atoms): 113 to 1,440 s each on 16 vCPUs (AMD EPYC, Intel Xeon).", "HSE06 single point, 3 runs (170 atoms): 576 to 967 s each on 16 vCPUs (AMD EPYC, Intel Xeon)."]}